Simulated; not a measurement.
{"formula": "Na2Zn3(SeO3)4", "space_group": "C2/c", "property": "relaxed structure and ground state", "method": {"name": "optB88-vdW", "program": "VASP 6.6.1", "in_general": "The crystal is relaxed with density functional theory in VASP, a plane-wave PAW code, using optB88-vdW, a nonlocal van der Waals functional, with spin. DFT starts from a learned potential's guess (PET-MAD or PET-OMat) where that lies near the starting structure, and from the starting structure too where the guess goes far. A few collinear magnetic orders are tried wherever a moment survives, and the relaxation keeps the starting symmetry unless such an order lowers it. All this is at 0 K, for perfectly ordered crystals, without zero-point energy, spin–orbit coupling or a Hubbard U. VASP gives the energies, forces and stresses, and our own optimiser moves the atoms and the cell, with the stress corrected for the finite cutoff."}, "structure": {"cell": {"a": 12.143, "b": 6.7, "c": 14.783, "beta": 90.62}, "sites": [["Na", "8f", 0.1262, 0.1394, 0.4636], ["Zn", "4e", 0, 0.2331, 0.25], ["Zn", "8f", 0.0086, 0.3096, 0.8686], ["Se", "8f", 0.1424, 0.3253, 0.0679], ["Se", "8f", 0.1866, 0.1009, 0.734], ["O", "8f", 0.0308, 0.4026, 0.1403], ["O", "8f", 0.0655, 0.2031, 0.9853], ["O", "8f", 0.1018, 0.0887, 0.6386], ["O", "8f", 0.1326, 0.3112, 0.785], ["O", "8f", 0.1312, 0.0941, 0.2983], ["O", "8f", 0.1789, 0.4559, 0.5213]], "relaxed_in": "optB88-vdW", "starting_structure": "a measured one from the Crystallography Open Database", "before_relaxation": {"space_group": "C2/c", "cell": {"a": 12.141, "b": 6.731, "c": 14.552, "beta": 90.17}, "sites": [["Na", "8f", 0.1274, 0.1345, 0.463], ["Zn", "4e", 0, 0.2201, 0.25], ["Zn", "8f", 0.005, 0.3173, 0.8678], ["Se", "8f", 0.1392, 0.3296, 0.0681], ["Se", "8f", 0.1821, 0.1061, 0.7315], ["O", "8f", 0.0286, 0.393, 0.1397], ["O", "8f", 0.0703, 0.2133, 0.9828], ["O", "8f", 0.1, 0.0855, 0.6373], ["O", "8f", 0.1248, 0.3113, 0.7776], ["O", "8f", 0.1312, 0.0825, 0.2971], ["O", "8f", 0.1694, 0.4487, 0.5275]]}}, "values": {"volume_Å3_per_atom": 14.32, "density_g_per_cm3": 4.14, "formation_energy_eV_per_atom": -1.331, "band_gap_eV": 3.53, "least_direct_gap_eV": 3.61, "magnetic_order": "none"}, "measured": ["Measured at 293 K: a = 12.141 Å, b = 6.731 Å, c = 14.552 Å and β = 90.17° (Lü et al., Journal of Solid State Chemistry, 2016; COD 1560651). The relaxed volume is 1.1% larger. In the measured cell, the relaxed fractional coordinates put every atom within 0.16 Å of its measured place."], "notes_on_the_results": {"notes": ["Relaxed Na₂Zn₃(SeO₃)₄: space group C2/c, 42 atoms in the primitive cell, 14.32 Å³ per atom, 4.14 g/cm³", "Neighbours: Na has 7 O (6 at 2.37 to 2.63 and 1 at 3.01 Å) [1 more O at 3.49 Å]. Zn1 and Zn2 have 4 O at 1.96 to 2.02 Å [ZnO₄, with angles of 90 to 124°]. Se1 and Se2 have 3 O at 1.68 to 1.81 Å [SeO₃ trigonal pyramid]. O1 has 1 Se at 1.81 Å, 2 Zn at 1.99 and 2.02 Å and 1 Na at 3.01 Å. O2 has 1 Se at 1.73 Å, 1 Zn at 1.98 Å (Se–O–Zn 128°) and 2 Na at 2.43 and 2.49 Å. O3 and O5 have 1 Se at 1.74 to 1.75 Å, 1 Zn at 1.97 to 2.00 Å (Se–O–Zn 114 to 118°) and 1 Na at 2.46 to 2.63 Å. O4 has 1 Se at 1.73 Å and 1 Zn at 1.96 Å (Se–O–Zn 125°). O6 has 1 Se at 1.68 Å and 2 Na at 2.37 and 2.46 Å. The shortest Na–Zn distance is 3.20 Å, Na–Na 3.51 Å and Zn–Zn 3.51 Å.", "Formation energy: −1.331 eV per atom, from bcc Na (space group Im-3m), hcp Zn (space group P6_3/mmc), trigonal Se (space group P3_121) and O₂ molecules.", "Magnetism: no moments survive from a start with parallel spins.", "Band gap (optB88-vdW): 3.53 eV, indirect, from the zone-boundary point k = (1, 0, 0) to a point near k = (0.17, 0, −0.17). The least direct gap is 3.61 eV, at a point near k = (0.88, 0, −0.3). Here k is in the reciprocal axes of the conventional cell."]}, "run_times": {"this_calculation": ["The learned potential PET-MAD, first guess at the structure, which DFT may not use (42 atoms): 13 s on 4 vCPUs (Intel Xeon).", "VASP, optB88-vdW single point, 2 runs (42 atoms): 3.1 min (9 k-points, spin-polarised, light settings) and 5.5 min (50 k-points) on 32 vCPUs.", "The learned potential PET-OMat, finite-difference Hessian to precondition DFT's relaxation (42 atoms): 13 s on 4 vCPUs (Intel Xeon).", "VASP, optB88-vdW relaxation (42 atoms, 9 k-points, 5 steps): 9.2 min on 32 vCPUs (AMD EPYC).", "VASP, optB88-vdW single point with band energies (42 atoms, 16 k-points, bands at 104 k-points): 18 min on 32 vCPUs (AMD EPYC).", "Together these used 19 vCPU-hours."]}}